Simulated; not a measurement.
{"formula": "GeSi2As3", "space_group": "C2/m", "property": "point defect", "of": {"defect": "As vacancy", "site": ["As", "4i", 0.3426, 0, 0.9507]}, "method": {"name": "HSE06 supercell at one k-point, with the atoms held where r²SCAN+rVV10 left them after a search in PBEsol, and corrected for its size", "program": "VASP 6.6.1, with our DFT code for the band gap and the permittivities, our DFT code for the step to the valence-band top, and pydefect 0.10.1 for the correction", "known_error": "This sort of defect wasn't checked systematically, but donors' levels deeper than 0.1 eV were 0.3 eV from measured ones on average, and anion vacancies' 0.5 eV. Any check of this hybrid's levels against measurement, here or in the notes, used r²SCAN's step from the supercell's highest filled level to the valence-band top. None was repeated with the hybrid's own step, which is used here. That step is calculated in our DFT code, and is taken to be the same in VASP."}, "notes": ["Charges from +3 to −3 were calculated, in a supercell of 48 atoms whose images lie 9.8 Å apart. There, at one mean-value k-point, away from Γ, VASP relaxed 21 defect structures with PBEsol, and then, with r²SCAN+rVV10, the best at each charge that the defect held. A relaxation stops, often at its first step in the second functional, once it is predicted to gain under 4 meV more in the first or 8 meV in the second, and that gain is counted. One that runs out of steps may have up to 50 meV left. The size correction (after Kumagai and Oba) uses a static permittivity of 8.8 to 12.5 by axis. Of three sites it is on the one that is lowest at a charge of +1, by 0.34 and 0.59 eV in PBEsol. Its other charges were started only there, and on another site its levels may differ."], "caution": "Some of these results are doubtful; see the notes after them.", "structure": {"cell": {"a": 16.132, "b": 3.707, "c": 9.63, "beta": 105.05}, "sites": [["Ge", "4i", 0.0682, 0, 0.0923], ["Si", "4i", 0.262, 0, 0.7066], ["Si", "4i", 0.3683, 0, 0.582], ["As", "4i", 0.0388, 0, 0.3325], ["As", "4i", 0.3344, 0, 0.3269], ["As", "4i", 0.3426, 0, 0.9507]], "relaxed_in": "r²SCAN+rVV10", "starting_structure": "a calculated one from the Open Quantum Materials Database"}, "values": {"host_band_gap_eV": 1.25, "stable_charges": [0, -1], "transition_levels": [{"charges": "0/-1", "above_valence_band_eV": null, "below_conduction_band_eV": null}]}, "ground_state": {"method": "r²SCAN+rVV10", "program": "our DFT code", "energy_above_hull_meV_per_atom": 0, "magnetic_order": "none"}, "notes_on_the_results": {"notes": ["VASP then ran HSE06 on five of the defect's structures and on the perfect cell, with the atoms held. Those are the states that were stable in r²SCAN or might become so, and the hybrid hasn't tested any other charge. The valence-band top is the perfect cell's highest level, moved by HSE06's own step from its k-point to the true top, and the gap of 1.3 eV is HSE06's by our DFT code. The step from the perfect cell's highest filled level to the valence-band top is 0.33 eV, by two HSE06 runs in our DFT code on r²SCAN+rVV10's structures: the perfect supercell at its one k-point, and the crystal's own cell on a k-mesh. Having only one k-point shifts that level, usually downwards through the exact exchange, and counting the step from it cancels that error.", "A carrier is widely spread in the hybrid. In so small a cell its exchange with itself and the size correction then make its level too deep, so that isn't settled. In our tests such acceptors came out 0.15 to 0.35 eV deeper than measured.", "As the Fermi level rises through the gap, the defect's charge goes from 0 to −1. (0/−1) isn't settled, and came out 0.29 eV above the valence-band top and 0.96 eV below the conduction-band bottom. No positive state was found to be stable in the gap (though the crossing (+1/0) lies only 0.05 eV inside the valence band).", "Counting from the valence-band top, the study from r²SCAN+rVV10's energies, in the same gap, has (0/−1) at 0.15 eV; (−1/−2) at 1.21 eV.", "At a charge of 0, with one unpaired electron and 41% of the atoms' spin on two Ge and one As, its nearest Si (at first 2.37 Å away) moves about 0.3 Å inwards, and its 2 nearest Ge (at first 2.45 Å away) move about 0.25 Å inwards, and one Ge and one Si have formed a bond of 2.76 Å. At a charge of −1, its nearest Si (at first 2.37 Å away) moves about 0.4 Å inwards, and its 2 nearest Ge (at first 2.45 Å away) move about 0.3 Å inwards, and 3 atoms have between them formed 2 Ge–Si bonds of 2.69 to 2.73 Å.", "At a charge of 0 a carrier has a wide orbital, which in so small a cell gains up to 0.12 eV too much by exchange with itself, so it may be bound that much less.", "The remaining notes are on the crystal's structure and ground state.", "At its size, the gap in r²SCAN+rVV10 is typically 20 to 40% too narrow, by our tests, and can be under half the real one."]}, "run_times": {"this_property": ["Our DFT code, r²SCAN single point, 2 runs (12 atoms): 7 s (36 k-points) and 13 s (144 k-points) on 4 vCPUs (AMD EPYC).", "Our DFT code, r²SCAN single point with band energies (12 atoms, 36 k-points, bands at 90 k-points): 5 s on 16 vCPUs (AMD EPYC).", "Our DFT code, r²SCAN single point with band energies, 2 runs (12 atoms, 36 k-points): 13 s (bands at 32 k-points) and 16 s (bands at 45 k-points) on 4 vCPUs (AMD EPYC).", "Our DFT code, HSE06 single point with band energies (12 atoms, 60 k-points, bands at 4 k-points): 2.5 min on 16 vCPUs (AMD EPYC).", "Our DFT code, r²SCAN single point with band energies (12 atoms, 81 k-points, bands at 4 k-points): 12 s on 4 vCPUs (AMD EPYC).", "Our DFT code, r²SCAN DFPT Γ-point phonons, permittivity and Born charges with their ground state (12 atoms, 96 k-points, further k-points of its own for the field's response): 1.9 min on 16 vCPUs (AMD EPYC).", "pydefect, finite-size charge corrections, 27 runs: 2 to 4 s each on 4 vCPUs, summing to 62 s.", "Our DFT code, HSE06 single point of the perfect supercell for the step to the valence-band top (48 atoms, 1 k-point): 19 s on 16 vCPUs (Intel Xeon).", "Our DFT code, HSE06 single point with band edges for the step to the valence-band top (12 atoms, 84 k-points): 31 s on 16 vCPUs (Intel Xeon).", "Its runs, timed or not, include those on the perfect crystal, and the semilocal search for the defect's structures."]}}